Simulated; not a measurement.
{"formula": "CsAg2AuBr8", "space_group": "P-1", "property": "Bader charges", "method": {"name": "r²SCAN+rVV10, with Bader's analysis of the density", "program": "our DFT code", "known_error": "In our tests on over 100 crystals, our DFT code's and VASP's mean charges of an element differed by 0.01 e in the median, and by about 0.3 e at most, in perchlorates, where our DFT code's match a calculation with all the electrons."}, "notes": ["Sites are numbered by element in the order of the structure's list, and are given only where an element's atoms differ by 0.05 e or more.", "A Bader charge is not an oxidation state: in a salt it's usually smaller, and in an alloy it also counts how the atoms share the space.", "Our own script averages the atoms' charges, and gives any maximum of the density on a bond between two like atoms of a non-metal or metalloid to those atoms.", "The values leave out spin–orbit coupling.", "The remaining notes are on the crystal's structure and ground state.", "r²SCAN+rVV10 puts Cu's and Ag's filled d levels too high, so such a compound's gap is typically 1 to 2 eV too narrow, and can close."], "caution": "The crystal's structure or ground state is in some doubt; see the notes after the results.", "structure": {"cell": {"a": 6.691, "b": 7.644, "c": 7.869, "alpha": 91.92, "beta": 74.13, "gamma": 77.82}, "sites": [["Cs", "1a", 0, 0, 0], ["Ag", "2i", 0.4642, 0.5376, 0.2313], ["Au", "1g", 0, 0.5, 0.5], ["Br", "2i", 0.139, 0.4529, 0.7598], ["Br", "2i", 0.1377, 0.7724, 0.4509], ["Br", "2i", 0.4405, 0.2511, 0.0508], ["Br", "2i", 0.4788, 0.0693, 0.3683]], "relaxed_in": "r²SCAN+rVV10", "starting_structure": "a calculated one from the Alexandria database"}, "values": {"mean_charges_e": {"Cs": 0.88, "Ag": 0.5, "Au": 0.5, "Br": -0.3}, "charges_of_unlike_sites_e": {"Br1": -0.3, "Br2": -0.27, "Br3": -0.5, "Br4": -0.12}, "mean_basin_volumes_Å3": {"Cs": 42.3, "Ag": 22.6, "Au": 21.3, "Br": 33.5}}, "ground_state": {"method": "r²SCAN+rVV10", "program": "our DFT code", "energy_above_hull_meV_per_atom": 55, "magnetic_order": "none"}, "notes_on_the_results": {"notes": ["The remaining notes are on the crystal's structure and ground state.", "The crystal's relaxation moved far from the starting structure."]}, "run_times": {"this_property": ["Our DFT code, r²SCAN+rVV10 single point with Bader charges (12 atoms, 120 k-points): 16 s on 16 vCPUs (Intel Xeon)."]}}